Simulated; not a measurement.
{"material": "amorphous SiO₂/largely crystalline HfO₂ with an oxide layer of 75% Ge and 25% Ta", "family": "dipole layers between amorphous silica and largely crystalline hafnia", "design": {"dopant": "Ta", "codopant": "Ge", "share": 75}, "added_cations_1e14_per_cm2": {"Ge": 5.44, "Ta": 1.81}, "method": "Learned potentials made this structure. NEP89 quenched the two films, and PET-MAD relaxed them, and then, with every mass set to 25 u, melted the middle of the stack at 5000 K, held it at 3200 K for 4.5 ps, cooled it to 1400 K in 9 ps and then to 100 K, and relaxed it. r²SCAN at 500 eV (PAW, Γ point, dipole correction) then relaxed it for up to 12 steps, towards 0.12 eV/Å. Atoms tagged 0 stayed where the potentials put them, and those tagged 2 moved as one body. The undoped stacks' and crystalline oxides' values were calculated beforehand in the DFT code, with the same PAW files. A threshold shift is the vacuum step of a blank, which is the same stack with a layer of HfO₂, less this stack's.", "check_against_measurements": "This method missed its check: for six elements, differences between mean shifts were 0.32 V off, where 0.25 was allowed and predicting no change gives 0.44. That supports a large change's direction, and not its size. The other quantities are unchecked. No measured shift was compared for Ge.", "limits": "There is no silicon channel, gate metal or fixed charge, and the layer was put at the interface by hand. The potentials have no explicit long-range electrostatics. PET-MAD's energies favour large dipoles more than r²SCAN's do, so it probably exaggerates differences between layers. The slab's free faces can set its gap. The melt's height is fixed by an assumed volume for each oxide, which the added thickness mostly repeats.", "note": "This is one small glass. Its step scatters from glass to glass by 0.6 to 1.2 V, depending on the layer, so only the mean of many is a prediction. A state's shares are as the DFT code divides it among the atoms, and another division would give other shares.", "zero_of_the_shifts": "The blank only adds HfO₂ to HfO₂, which should shift nothing, yet its vacuum step lies 0.26 ± 0.05 V from that of the stack with no layer, for an unknown cause. So the zero of these shifts is unsure by about that much, and those from the blank were mostly more negative than the measured ones. This layer's mean shift is negative from the blank and positive from the stack with no layer, so the calculation doesn't show which way it moves a threshold.", "threshold_shift_of_all_cells_V": {"mean": -0.209, "standard_error": 0.072, "cells": 126, "mean_from_the_stack_with_no_layer": 0.06}, "r2SCAN": {"vacuum_step_hafnia_less_silica_eV": -1.369, "slab_gap_eV": 3.206, "highest_filled_state_shares": {"Si": 0.0, "O": 0.95, "Hf": 0.04, "Ge": 0.0, "Ta": 0.0}, "lowest_empty_state_shares": {"Si": 0.01, "O": 0.37, "Hf": 0.02, "Ge": 0.08, "Ta": 0.51}, "threshold_shift_V": 0.748, "largest_force_left_eV_per_angstrom": 0.097, "dopants": {"Ge": {"effective_coordination_number": 3.93, "oxygen_bond_angstrom": 1.758, "share_of_its_oxygens_on_Si": 0.19, "share_of_its_oxygens_on_Hf": 0.62}, "Ta": {"effective_coordination_number": 5.36, "oxygen_bond_angstrom": 1.975, "share_of_its_oxygens_on_Si": 0.18, "share_of_its_oxygens_on_Hf": 0.64}}, "Si_O_Si_bridges": 45, "oxygens_on_one_Si": 6, "O_O_bonds": 0}, "structure_from_the_learned_potentials": {"cell_angstrom": [10.5, 10.5, 30.0], "elements": "Si O O Si Si O O O O Si O O O Si O Si O Si O O O O Si O Si Si Si Si O O Si O O O Si Si Si Si O O O O Si O O O Si O O O O O O O O Si O O O O O O O O O Si O Si O Si O Si O O O Hf O O Hf O Hf Hf Hf O O Hf Hf O Hf O O O Hf O Hf O O O O O Hf Hf O O Hf O Hf O O O O O O Hf Hf O O Hf O O O O O Hf O Hf O O O Hf O Hf O O O Hf Hf O O Hf O O O O O Ge O O Ta O O Ge O O O Ta O O O O O Ge Ge O Ge O Ge O O", "tags": "0111101011101010110111000111001100110100100001010011111111011110001000012122112121212112222112111121222122111121111221221211222222122112121121211111111111111111111111111", "positions_angstrom": [[6.169, 8.598, 8.792], [0.22, 0.344, 12.01], [9.688, 3.18, 9.964], [9.628, 10.02, 11.177], [8.672, 4.997, 13.685], [3.147, 6.063, 7.032], [2.795, 5.32, 11.312], [7.966, 6.501, 6.289], [5.502, 8.043, 10.186], [8.13, 7.712, 12.421], [7.688, 10.059, 15.338], [3.481, 0.656, 8.452], [8.904, 4.909, 17.035], [1.668, 5.991, 7.723], [6.549, 7.919, 12.684], [1.436, 3.488, 6.423], [2.117, 9.506, 13.327], [2.69, 0.497, 13.473], [7.749, 8.847, 8.983], [1.842, 3.964, 17.661], [5.078, 1.239, 10.456], [1.507, 7.618, 11.532], [9.06, 3.06, 6.769], [9.16, 4.525, 7.414], [2.323, 1.757, 8.64], [10.011, 3.953, 11.334], [4.04, 4.883, 12.234], [1.591, 6.214, 10.737], [2.502, 4.258, 5.41], [5.231, 5.897, 5.632], [8.851, 7.882, 9.654], [8.689, 4.308, 12.222], [0.892, 1.212, 9.161], [1.892, 6.64, 9.202], [5.341, 7.47, 11.702], [0.128, 1.57, 13.072], [6.396, 6.218, 6.776], [2.424, 8.051, 12.787], [6.425, 4.864, 7.714], [9.197, 1.808, 7.802], [3.647, 6.588, 15.869], [5.918, 7.503, 7.632], [6.14, 3.351, 7.137], [2.119, 2.193, 7.087], [5.834, 2.175, 8.206], [2.929, 2.694, 9.847], [3.899, 4.96, 6.06], [3.977, 8.019, 12.356], [10.445, 3.09, 5.829], [4.702, 3.563, 6.388], [2.008, 7.024, 13.956], [3.053, 1.126, 12.032], [0.257, 5.333, 10.946], [0.388, 2.963, 12.275], [5.274, 5.844, 11.811], [3.867, 2.124, 11.083], [4.457, 3.366, 11.911], [8.995, 0.674, 10.203], [7.493, 2.953, 6.254], [3.596, 4.954, 13.801], [8.799, 6.621, 13.442], [8.27, 7.083, 10.934], [1.424, 1.355, 14.018], [9.209, 6.753, 8.62], [0.376, 6.528, 6.802], [5.028, 0.92, 8.871], [10.067, 8.846, 10.129], [9.854, 1.72, 9.285], [5.696, 10.062, 8.371], [9.309, 6.097, 7.172], [1.32, 4.409, 7.783], [2.679, 5.843, 14.806], [7.387, 10.238, 22.772], [9.408, 10.168, 17.307], [2.134, 2.503, 24.538], [5.638, 3.874, 23.062], [9.745, 7.82, 16.505], [0.609, 8.583, 18.917], [3.889, 6.458, 24.165], [2.12, 8.931, 20.95], [2.137, 3.873, 23.065], [5.706, 10.011, 18.711], [9.137, 9.125, 23.065], [5.344, 1.052, 20.17], [5.64, 5.313, 24.588], [7.099, 2.105, 20.455], [9.044, 4.918, 19.292], [7.386, 7.713, 22.581], [0.389, 6.46, 24.165], [0.384, 7.712, 22.58], [9.137, 7.754, 24.538], [5.744, 8.916, 20.836], [2.041, 10.154, 19.233], [5.639, 0.063, 24.588], [2.346, 5.082, 19.272], [4.012, 6.406, 18.638], [9.118, 6.348, 20.75], [9.37, 3.752, 20.958], [2.134, 7.753, 24.54], [8.99, 1.359, 20.307], [2.136, 9.124, 23.066], [7.389, 6.459, 24.164], [3.882, 7.712, 22.582], [7.442, 8.889, 18.73], [0.388, 1.21, 24.163], [0.387, 10.237, 22.774], [0.343, 2.274, 20.493], [7.422, 6.184, 18.952], [2.123, 1.118, 20.785], [1.997, 3.688, 20.748], [0.384, 2.461, 22.578], [4.024, 3.846, 19.092], [7.292, 7.011, 15.749], [7.843, 8.634, 16.687], [7.506, 7.68, 20.441], [9.137, 0.063, 24.588], [3.881, 2.461, 22.579], [5.759, 4.938, 19.374], [0.389, 4.989, 22.775], [2.138, 0.062, 24.589], [5.577, 6.38, 20.719], [5.635, 2.504, 24.534], [2.297, 6.485, 20.683], [3.966, 7.722, 20.496], [2.14, 5.311, 24.59], [3.888, 1.21, 24.163], [9.135, 2.504, 24.534], [3.888, 4.988, 22.775], [5.635, 7.754, 24.536], [9.138, 3.875, 23.062], [9.168, 1.541, 13.789], [7.388, 1.211, 24.161], [3.887, 10.237, 22.775], [7.307, 1.001, 18.599], [7.33, 3.615, 19.155], [5.637, 9.125, 23.064], [3.753, 2.296, 20.411], [7.383, 2.464, 22.578], [5.601, 3.546, 20.985], [0.331, 7.428, 20.536], [9.139, 5.313, 24.588], [0.41, 0.878, 18.942], [7.388, 4.99, 22.772], [1.48, 5.075, 15.571], [9.18, 8.797, 20.973], [4.943, 1.308, 15.59], [3.857, 2.649, 16.029], [8.752, 9.224, 12.321], [9.138, 1.323, 18.203], [6.405, 1.93, 14.837], [5.624, 8.304, 17.2], [4.835, 6.795, 17.066], [10.037, 3.154, 18.489], [3.855, 9.207, 19.074], [5.254, 0.399, 17.014], [0.111, 3.954, 16.339], [0.926, 2.235, 16.277], [3.992, 0.446, 14.416], [9.831, 4.296, 14.628], [1.793, 9.811, 17.07], [3.029, 1.447, 18.482], [2.521, 2.407, 17.111], [0.3, 8.988, 17.198], [7.347, 4.628, 14.583], [8.016, 1.251, 15.081], [5.828, 5.226, 17.088], [7.398, 5.362, 16.178], [0.427, 5.772, 19.043], [8.763, 2.166, 16.435]]}, "structure_after_r2SCAN": {"cell_angstrom": [10.5, 10.5, 30.0], "elements": "Si O O Si Si O O O O Si O O O Si O Si O Si O O O O Si O Si Si Si Si O O Si O O O Si Si Si Si O O O O Si O O O Si O O O O O O O O Si O O O O O O O O O Si O Si O Si O Si O O O Hf O O Hf O Hf Hf Hf O O Hf Hf O Hf O O O Hf O Hf O O O O O Hf Hf O O Hf O Hf O O O O O O Hf Hf O O Hf O O O O O Hf O Hf O O O Hf O Hf O O O Hf Hf O O Hf O O O O O Ge O O Ta O O Ge O O O Ta O O O O O Ge Ge O Ge O Ge O O", "tags": "0111101011101010110111000111001100110100100001010011111111011110001000012122112121212112222112111121222122111121111221221211222222122112121121211111111111111111111111111", "positions_angstrom": [[6.169, 8.598, 8.792], [0.291, 0.406, 12.032], [9.728, 3.198, 9.977], [9.699, 10.074, 11.191], [8.894, 5.168, 13.699], [3.147, 6.063, 7.032], [2.871, 5.446, 11.362], [7.966, 6.501, 6.289], [5.545, 8.076, 10.195], [8.227, 7.797, 12.422], [7.942, 10.505, 15.463], [3.481, 0.656, 8.452], [9.21, 5.441, 17.029], [1.668, 5.991, 7.723], [6.647, 7.974, 12.707], [1.436, 3.488, 6.423], [2.338, 9.659, 13.388], [2.828, 0.678, 13.555], [7.749, 8.847, 8.983], [2.116, 4.413, 17.798], [5.08, 1.28, 10.448], [1.612, 7.741, 11.545], [9.06, 3.06, 6.769], [9.16, 4.525, 7.414], [2.323, 1.757, 8.64], [10.105, 4.01, 11.323], [4.141, 4.988, 12.236], [1.657, 6.312, 10.769], [2.502, 4.258, 5.41], [5.231, 5.897, 5.632], [8.882, 7.916, 9.64], [8.835, 4.383, 12.287], [0.892, 1.212, 9.161], [1.892, 6.64, 9.202], [5.447, 7.528, 11.715], [0.258, 1.678, 13.056], [6.396, 6.218, 6.776], [2.556, 8.208, 12.782], [6.425, 4.864, 7.714], [9.197, 1.808, 7.802], [3.95, 6.903, 15.839], [5.918, 7.503, 7.632], [6.14, 3.351, 7.137], [2.119, 2.193, 7.087], [5.834, 2.175, 8.206], [2.938, 2.721, 9.825], [3.899, 4.96, 6.06], [4.098, 8.117, 12.346], [10.445, 3.09, 5.829], [4.702, 3.563, 6.388], [2.182, 7.202, 13.972], [3.11, 1.253, 12.076], [0.332, 5.408, 10.96], [0.552, 3.034, 12.21], [5.39, 5.907, 11.786], [3.897, 2.208, 11.07], [4.491, 3.46, 11.884], [9.012, 0.702, 10.23], [7.493, 2.953, 6.254], [3.799, 5.146, 13.822], [9.02, 6.77, 13.397], [8.32, 7.145, 10.941], [1.503, 1.467, 14.068], [9.209, 6.753, 8.62], [0.376, 6.528, 6.802], [5.028, 0.92, 8.871], [10.096, 8.893, 10.118], [9.854, 1.72, 9.285], [5.696, 10.062, 8.371], [9.309, 6.097, 7.172], [1.32, 4.409, 7.783], [2.955, 6.104, 14.829], [7.754, 10.94, 22.816], [9.712, 10.697, 17.416], [2.501, 3.204, 24.581], [6.005, 4.576, 23.106], [10.108, 8.361, 16.596], [0.976, 9.19, 18.973], [4.256, 7.159, 24.209], [2.47, 9.586, 21.004], [2.504, 4.574, 23.108], [6.031, 10.669, 18.778], [9.504, 9.826, 23.109], [5.691, 1.717, 20.238], [6.007, 6.014, 24.632], [7.453, 2.772, 20.515], [9.392, 5.563, 19.302], [7.753, 8.414, 22.624], [0.756, 7.161, 24.209], [0.752, 8.413, 22.624], [9.504, 8.455, 24.582], [6.092, 9.585, 20.897], [2.385, 10.78, 19.292], [6.006, 0.764, 24.631], [2.686, 5.705, 19.269], [4.322, 7.022, 18.63], [9.467, 7.002, 20.773], [9.75, 4.422, 20.98], [2.501, 8.454, 24.584], [9.342, 2.01, 20.364], [2.504, 9.825, 23.11], [7.756, 7.16, 24.208], [4.249, 8.413, 22.625], [7.712, 9.504, 18.769], [0.754, 1.911, 24.206], [0.754, 10.938, 22.818], [0.698, 2.917, 20.547], [7.788, 6.839, 18.97], [2.48, 1.777, 20.846], [2.359, 4.349, 20.793], [0.75, 3.162, 22.622], [4.379, 4.485, 19.13], [7.694, 7.502, 15.699], [8.158, 9.086, 16.764], [7.863, 8.345, 20.485], [9.504, 0.764, 24.632], [4.248, 3.162, 22.623], [6.113, 5.585, 19.401], [0.756, 5.69, 22.819], [2.505, 0.763, 24.633], [5.922, 7.044, 20.728], [6.002, 3.206, 24.577], [2.661, 7.117, 20.699], [4.316, 8.362, 20.54], [2.507, 6.012, 24.634], [4.255, 1.912, 24.207], [9.502, 3.206, 24.578], [4.255, 5.689, 22.818], [6.002, 8.455, 24.58], [9.505, 4.576, 23.106], [9.313, 1.795, 13.778], [7.755, 1.912, 24.205], [4.254, 10.938, 22.819], [7.636, 1.629, 18.694], [7.676, 4.266, 19.214], [6.004, 9.826, 23.108], [4.103, 2.958, 20.467], [7.75, 3.165, 22.622], [5.955, 4.222, 21.032], [0.693, 8.05, 20.59], [9.506, 6.014, 24.632], [0.751, 1.5, 19.024], [7.755, 5.691, 22.816], [1.772, 5.363, 15.64], [9.535, 9.461, 21.003], [5.14, 1.722, 15.568], [4.085, 3.088, 15.994], [8.829, 9.305, 12.336], [9.465, 1.879, 18.258], [6.603, 2.29, 14.772], [5.949, 8.794, 17.169], [5.121, 7.31, 17.031], [10.289, 3.734, 18.459], [4.202, 9.827, 19.121], [5.58, 0.941, 17.036], [0.349, 4.332, 16.38], [1.211, 2.638, 16.368], [4.136, 0.77, 14.495], [10.1, 4.569, 14.636], [2.122, 10.422, 17.128], [3.42, 2.02, 18.543], [2.811, 2.903, 17.163], [0.637, 9.574, 17.255], [7.586, 4.951, 14.671], [8.219, 1.681, 15.129], [6.172, 5.782, 17.129], [7.707, 5.863, 16.165], [0.773, 6.389, 19.07], [9.013, 2.632, 16.441]]}, "run_times": ["melt and quench of 2 cells with the learned potential PET-MAD, 64 runs (169 atoms): 2,138 to 6,758 s each on 4 vCPUs (AMD EPYC, Intel Xeon).", "r²SCAN relaxation, 127 runs (169 atoms): 109 to 902 s each on 16 vCPUs (AMD EPYC, Intel Xeon).", "HSE06 single point, 4 runs (169 atoms): 449 to 876 s each on 16 vCPUs (AMD EPYC, Intel Xeon)."]}